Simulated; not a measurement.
{"formula": "Rb2USi4O12", "space_group": "P-1", "property": "Bader charges", "method": {"name": "r²SCAN, with Bader's analysis of the density", "program": "our DFT code", "known_error": "In our tests on over 100 crystals, our DFT code's and VASP's mean charges of an element differed by 0.01 e in the median, and by about 0.3 e at most, in perchlorates, where our DFT code's match a calculation with all the electrons."}, "notes": ["Sites are numbered by element in the order of the structure's list, and are given only where an element's atoms differ by 0.05 e or more.", "A Bader charge is not an oxidation state: in a salt it's usually smaller, and in an alloy it also counts how the atoms share the space.", "Our own script averages the atoms' charges, and gives any maximum of the density on a bond between two like atoms of a non-metal or metalloid to those atoms.", "The values leave out spin–orbit coupling.", "The remaining notes are on the crystal's structure and ground state.", "Where empty 5f levels set the gap, that in r²SCAN can be far narrower than a hybrid functional's, and we haven't tested it against measurement.", "With spin–orbit coupling a gap in r²SCAN is usually too narrow, so it needn't be nearer the real one than the gap without."], "structure": {"cell": {"a": 6.826, "b": 8.348, "c": 11.243, "alpha": 72.92, "beta": 88.63, "gamma": 77.51}, "sites": [["Rb", "2i", 0.1788, 0.2302, 0.3538], ["Rb", "2i", 0.199, 0.1859, 0.993], ["U", "2i", 0.3214, 0.7853, 0.8278], ["Si", "2i", 0.0327, 0.8211, 0.289], ["Si", "2i", 0.2995, 0.7442, 0.5174], ["Si", "2i", 0.3233, 0.3636, 0.6232], ["Si", "2i", 0.3819, 0.6313, 0.1689], ["O", "2i", 0.0536, 0.0083, 0.8208], ["O", "2i", 0.148, 0.2597, 0.6377], ["O", "2i", 0.1408, 0.6462, 0.8598], ["O", "2i", 0.1639, 0.8611, 0.3922], ["O", "2i", 0.1693, 0.6723, 0.2373], ["O", "2i", 0.2189, 0.5661, 0.5674], ["O", "2i", 0.2764, 0.8441, 0.6187], ["O", "2i", 0.3718, 0.758, 0.0299], ["O", "2i", 0.4266, 0.4309, 0.1788], ["O", "2i", 0.4423, 0.3277, 0.7532], ["O", "2i", 0.4675, 0.3058, 0.5193], ["O", "2i", 0.496, 0.0783, 0.2023]], "relaxed_in": "r²SCAN", "starting_structure": "a measured one from the Crystallography Open Database"}, "values": {"mean_charges_e": {"Rb": 0.9, "U": 3.08, "Si": 3.34, "O": -1.52}, "charges_of_unlike_sites_e": {"O1": -1.54, "O2": -1.69, "O3": -1.01, "O4": -1.69, "O5": -1.7, "O6": -1.69, "O7": -1.53, "O8": -1.52, "O9": -1.51, "O10": -1.7, "O11": -1.69, "O12": -0.99}, "mean_basin_volumes_Å3": {"Rb": 27.6, "U": 14.7, "Si": 2.8, "O": 17.9}}, "ground_state": {"method": "r²SCAN", "program": "our DFT code", "energy_above_hull_meV_per_atom": 0, "magnetic_order": "none"}, "run_times": {"this_property": ["Our DFT code, r²SCAN single point with Bader charges (38 atoms, 72 k-points): 45 s on 16 vCPUs (AMD EPYC)."]}}